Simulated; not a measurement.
{"formula": "PbBi2Fe2TiO9", "space_group": "Cmm2", "property": "relaxed structure and formation energy", "method": {"name": "r²SCAN+U (U = 2.5 eV on Fe and 1.4 eV on Ti)", "program": "dft", "known_error": "On oxides and halides with a U in our tests, it missed measured formation enthalpies by 0.03 eV per atom and volumes by 1% on average. Its competing phases and elements may have used any of our builds. Put on one zero, their energies agreed within 0.13 meV per atom in nine of ten, but about one magnetic run in fifty ended in another state."}, "notes": ["A learned potential took the relaxation's first steps, and DFT finished it. No distortion of lower symmetry was looked for, except any that an order of spins or orbitals brings, so the crystal may be unstable against one.", "The values with spin–orbit coupling rest on a further run, with no atom moved and the spins started along c. All the others leave it out. In our tests on four compounds of Pb, formation energies lay 0.12 eV per atom below measured enthalpies on average without the coupling, and 0.03 below with it.", "The hull is built from a list of measured and predicted phases of these elements, in the same method. Most of those were relaxed by a learned potential and then loosely by DFT, which in a few left the potential's cell as it was.", "The energies of the metals with a U, and of O₂, F₂ and Cl₂, each have a shift that is fitted to measured formation enthalpies.", "A label such as O1 counts that element's sites, in the structure's order.", "In our tests on oxides, the gap in r²SCAN with a U missed measured ones by 0.5 eV on average, and was about as often too wide as too narrow.", "With spin–orbit coupling a gap in r²SCAN+U is usually too narrow, so it needn't be nearer the real one than the gap without.", "r²SCAN+U can choose the wrong magnetic order, or give one to a crystal that really has none."], "values": {"formation_energy_eV_per_atom": -1.861, "energy_above_hull_meV_per_atom": 17, "band_gap_eV": 2.39, "gap_is_direct": false, "least_direct_gap_eV": 2.73, "density_g_per_cm3": 7.67, "volume_Å3_per_atom": 13.4, "magnetic_order": "antiferromagnetic", "kind_of_order_is_decided_in_this_method": true, "net_moment_μB_per_formula_unit": 0.0, "formation_energy_with_spin_orbit_eV_per_atom": -1.776, "band_gap_with_spin_orbit_eV": 2.09, "dimensions_of_bonding": 3, "is_polar": true, "nearest_neighbours_Å": {"Ti–O": 1.74, "Fe–O": 1.84, "Bi–O": 2.25, "Pb–O": 2.45}, "neighbours": {"Pb": "8 O (4 at 2.45, 2 at 2.81 and 2 at 2.98 Å)", "Bi": "8 O (5 at 2.25 to 2.49 and 3 at 2.81 to 2.94 Å)", "Fe": "5 O (1 at 1.84, 2 at 1.98 and 2 at 2.03 Å) [FeO₅ square pyramid]", "Ti": "5 O (1 at 1.74 and 4 at 1.96 Å) [TiO₅ square pyramid]", "O1": "1 Ti at 1.74 Å, 2 Pb at 2.81 Å and 2 Bi at 2.94 Å", "O2": "2 Fe at 2.03 Å (140° apart) and 2 Bi at 2.25 Å", "O3": "1 Fe at 1.84 Å, 3 Bi (1 at 2.49 and 2 at 2.81 Å) and 1 Pb at 2.98 Å", "O4": "1 Ti at 1.96 Å, 1 Fe at 1.98 Å (Ti–O–Fe 144°), 1 Bi at 2.38 Å and 1 Pb at 2.45 Å"}, "shortest_distances_of_other_pairs_Å": {"Bi–Fe": 3.28, "Pb–Ti": 3.4, "Pb–Fe": 3.4, "Bi–Ti": 3.4, "Bi–Bi": 3.62, "Fe–Ti": 3.75, "Fe–Fe": 3.81, "Pb–Bi": 3.85}, "lowest_mixture_of_other_formulas": [{"formula": "Bi12TiO20", "space_group": "I23", "share_of_atoms": 0.367, "formation_energy_eV_per_atom": -1.561, "structure_is_from": "the Materials Project"}, {"formula": "Fe2O3", "space_group": "R-3c", "share_of_atoms": 0.333, "formation_energy_eV_per_atom": -1.703, "structure_is_from": "the Materials Project"}, {"formula": "PbTiO3", "space_group": "P4mm", "share_of_atoms": 0.278, "formation_energy_eV_per_atom": -2.552, "structure_is_from": "the Materials Project"}, {"formula": "PbO", "space_group": "P4/nmm", "share_of_atoms": 0.022, "formation_energy_eV_per_atom": -1.322, "structure_is_from": "the Materials Project"}], "energy_above_that_mixture_meV_per_atom": 17}, "structure": {"cell": {"a": 5.34, "b": 15.962, "c": 4.717}, "sites": [["Pb", "2a", 0, 0, 0], ["Bi", "4e", 0, 0.3265, 0.0266], ["Fe", "4e", 0, 0.1648, 0.4568], ["Ti", "2b", 0, 0.5, 0.4454], ["O", "2b", 0, 0.5, 0.8147], ["O", "4c", 0.25, 0.25, 0.3117], ["O", "4e", 0, 0.1806, 0.8424], ["O", "8f", 0.2439, 0.4157, 0.3226]], "relaxed_in": "r²SCAN+U (U = 2.5 eV on Fe and 1.4 eV on Ti)", "before_relaxation": {"source": "a calculated one from the Alexandria database", "space_group": "Cmm2", "cell": {"a": 5.384, "b": 16.09, "c": 4.829}, "sites": [["Pb", "2a", 0, 0, 0], ["Bi", "4e", 0, 0.3261, 0.0219], ["Fe", "4e", 0, 0.1644, 0.4508], ["Ti", "2b", 0, 0.5, 0.4401], ["O", "2b", 0, 0.5, 0.8029], ["O", "4c", 0.25, 0.25, 0.3028], ["O", "4e", 0, 0.1815, 0.8321], ["O", "8f", 0.2437, 0.4158, 0.3181]]}}, "notes_on_the_results": {"notes": ["Through its 8 O, Pb shares faces with 4 Bi, edges with 2 Fe and 2 Ti, and corners with 2 Pb, 2 Bi, 2 Fe and 2 Ti. Through its 8 O, Bi shares faces with 2 Pb and 2 Bi, edges with 3 Fe and 1 Ti, and corners with 1 Pb, 3 Bi, 3 Fe and 1 Ti. Through its 5 O, Fe shares edges with 1 Pb and 3 Bi, and corners with 1 Pb, 3 Bi, 2 Fe (Fe–O–Fe 140°) and 2 Ti. Through its 5 O, Ti shares edges with 2 Pb and 2 Bi, and corners with 2 Pb, 2 Bi and 4 Fe.", "The formation energy is relative to fcc Pb, rhombohedral Bi, Fe's fitted energy, Ti's fitted energy and O₂'s fitted energy.", "No other structure of this formula was found to lie lower.", "Occupations of the d shells' natural orbitals, out of 1 for each spin, with U = 2.5 eV on Fe and 1.4 eV on Ti: Fe, majority 1.00, 0.99 × 4 and minority 0.24, 0.23, 0.16 × 2, 0.07; Ti, 0.29, 0.27, 0.21 × 2, 0.13 in both spins.", "The band gap is indirect, from the zone-boundary point k = (0.5, 0.5, 0) to the zone-boundary point k = (0, 0, 0.5). The least direct gap lies at the zone-boundary point k = (0.5, 0.5, 0). Here k is in the reciprocal axes of the conventional cell."]}, "run_times": {"relaxation_and_ground_state": ["The learned potential PET-OMat, first guess at the structure, which DFT may not use (15 atoms): 7 s on 4 vCPUs (AMD EPYC).", "r²SCAN+U single point, 16 runs: from 10 s (15 atoms, 32 k-points, light settings) to 40 s (30 atoms, 24 k-points, spin-polarised, light settings) on 4 vCPUs (Intel Xeon), summing to 6.7 min.", "r²SCAN+U single point, 5 runs (spin-polarised): from 17 s (30 atoms, 30 k-points, light settings) to 52 s (30 atoms, 96 k-points) on 16 vCPUs (Intel Xeon), summing to 2.5 min.", "r²SCAN+U relaxation, 3 runs (spin-polarised, 7 steps): from 19 s (15 atoms, 48 k-points) to 44 s (30 atoms, 24 k-points) on 16 vCPUs (Intel Xeon), summing to 87 s.", "r²SCAN+U single point with band energies, 3 runs (15 atoms, 192 k-points, spin-polarised): from 37 s (bands at 28 k-points) to 63 s (bands at 107 k-points) on 16 vCPUs (Intel Xeon), summing to 2.6 min.", "r²SCAN+U single point with band energies (15 atoms, 32 k-points, bands at 11 k-points, spin-polarised): 35 s on 4 vCPUs (Intel Xeon).", "r²SCAN+U+SOC single point with band energies, 2 runs (15 atoms, 32 k-points): 26 s (bands at 11 k-points) and 57 s (with a search for the band edges over many further k-points) on 16 vCPUs (Intel Xeon).", "Together these used 2.6 vCPU-hours."]}}